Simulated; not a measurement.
{"formula": "Ta3V2W3", "space_group": "Immm", "property": "plasma frequency and Fermi velocity", "method": {"name": "r²SCAN", "program": "The DFT code and BoltzTraP2 26.3.1", "known_error": "In our tests on 28 metals, its plasma frequencies missed the measured ones by 13% in the median and were mostly too high, most of all in the magnets Fe and FeSn, at 1.7 and 2.6 times the measured."}, "notes": ["BoltzTraP2 interpolated the bands from 15952 irreducible k-points. The sums over the Fermi surface are at 300 K, without spin–orbit coupling. The plasma frequency is Drude's, unscreened. All electrons are taken to have one mean free path λ, which isn't calculated. Correlations that make electrons heavier are left out.", "These are the figures of the magnetic order that is given, and can change much with that order."], "caution": "The crystal's structure or ground state is in some doubt; see the notes after the results.", "values": {"plasma_frequency_eV": 5.27, "rms_fermi_velocity_1e5_m_per_s": 4.64, "resistivity_times_mean_free_path_1e-16_ohm_m2": 9.01, "lowest_plasma_frequency_eV": 4.16, "highest_plasma_frequency_eV": 6.22, "resistivity_times_mean_free_path_along_best_axis_1e-16_ohm_m2": 6.63, "resistivity_times_mean_free_path_along_worst_axis_1e-16_ohm_m2": 13.5}, "structure": {"cell": {"a": 3.196, "b": 4.544, "c": 17.685}, "sites": [["Ta", "2a", 0, 0, 0], ["Ta", "4j", 0.5, 0, 0.3715], ["V", "4i", 0, 0, 0.2462], ["W", "2c", 0.5, 0.5, 0], ["W", "4j", 0.5, 0, 0.1319]], "relaxed_in": "r²SCAN", "starting_structure": "a calculated one from the Alexandria database"}, "ground_state": {"method": "r²SCAN", "program": "dft", "energy_above_hull_meV_per_atom": 83, "magnetic_order": "antiferromagnetic", "kind_of_order_is_decided_in_this_method": false}, "notes_on_the_results": {"notes": ["The plasma frequency is 6.22 eV along a, 5.23 along b and 4.16 along c, with a root mean square of 5.27. On their own k-mesh, these sums have 0.79 states per eV and atom at the Fermi level.", "The resistivity times λ is 6.63 × 10⁻¹⁶ Ω m² along a, 9.26 along b and 13.5 along c, with a harmonic mean of 9.01.", "The remaining notes are on the crystal's structure and ground state.", "The magnetic order is undecided, since the lowest states are too close to rank with confidence. Only some starts reach its moments, and DFT often gives such a metal moments that the real one lacks, so this one's may not be real."]}, "run_times": {"this_property": ["r²SCAN single point with band energies, 62 runs (16 atoms, 480 k-points, spin-polarised): from 91 s (bands at 106 k-points) to 2.7 min (bands at 444 k-points) on 16 vCPUs (AMD EPYC), summing to 2.2 h.", "BoltzTraP2, band interpolation and Boltzmann transport, 4 runs (16 atoms, 32 bands): from 5 s (106 irreducible k-points) to 28 s (1,841 irreducible k-points) on 4 vCPUs (AMD EPYC), summing to 53 s.", "BoltzTraP2, band interpolation and Boltzmann transport, 2 runs (16 atoms, 32 bands): 79 s (5,105 irreducible k-points) and 22 min (15,952 irreducible k-points) on 32 vCPUs.", "Together these used 47 vCPU-hours."]}}